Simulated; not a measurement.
{"formula": "BaPa2N4", "space_group": "Fd-3m", "property": "refractive index and optical absorption", "method": {"name": "r²SCAN by independent particles, moved to HSE06's gap, without excitons, local fields, phonons or spin–orbit coupling", "program": "dft", "known_error": "In our tests on 54 crystals with direct gaps over 1.2 eV, it missed the refractive index measured below the gap by 3% on average, while Abbe numbers were about a quarter too high, and absorption near the edge was often only half the measured."}, "notes": ["If p, d or f levels of Pa form a band edge, spin–orbit coupling mixes them, which can brighten a weak or forbidden transition, though not one that parity forbids. r²SCAN misplaces the f levels of Pa, so the transitions from or to them are unreliable.", "The onsets share the error of HSE06's gap. In our three tests on gaps that end in an empty f level, HSE06 without spin–orbit coupling lay 0 to 1.1 eV above the measured optical gap.", "The remaining notes are on the crystal's structure and ground state.", "Few compounds of Pa have been made, so a missing competing phase is likelier than usual.", "The gap in r²SCAN is typically 20 to 30% too narrow, by our tests.", "With spin–orbit coupling a gap in r²SCAN is usually too narrow, so it needn't be nearer the real one than the gap without."], "caution": "Some of these results are doubtful; see the notes after them.", "structure": {"origin_choice": 2, "cell": {"a": 10.177}, "sites": [["Ba", "8a", 0.125, 0.125, 0.125], ["Pa", "16d", 0.5, 0.5, 0.5], ["N", "32e", 0.276, 0.276, 0.276]], "relaxed_in": "r²SCAN", "starting_structure": "a calculated one from the Open Quantum Materials Database"}, "values": {"refractive_index_at_long_wavelengths": 2.53, "electronic_permittivity": 6.42, "refractive_index_at_589_nm": 2.68, "abbe_number": 13, "onset_of_direct_absorption_at_1_per_μm_eV": 3.65, "onset_above_band_gap_eV": 0.22, "onset_of_direct_absorption_at_10_per_μm_eV": 3.74, "direct_absorption_at_589_nm_per_μm": 0, "efficiency_of_an_ideal_solar_cell_0.5_μm_thick_by_direct_absorption_percent": 0.7}, "ground_state": {"method": "r²SCAN", "program": "dft", "energy_above_hull_meV_per_atom": 0, "magnetic_order": "none"}, "notes_on_the_results": {"notes": ["Every transition is moved up by 0.77 eV, which makes the least direct gap 3.42 eV, as in HSE06. That is also its band gap.", "The transition across r²SCAN's least direct gap, at Γ, is forbidden or nearly so: its Kane energy 2|p|²/m is under 0.01 eV. The first transition at that point whose mean Kane energy is 1 eV or more lies 0.81 eV higher.", "Up to 10 eV, the mean ε₂, smoothed by 0.1 eV, has peaks of 10 at 4.2 eV, 9.1 at 6.2 eV, 6.3 at 7.4 eV and 5.5 at 9.1 eV.", "Spin–orbit coupling, which is left out, narrows the least direct gap by 0.31 eV, and may move the onsets by as much. A solar cell's efficiency could be far from this one."]}, "run_times": {"this_property": ["HSE06 single point with band energies (14 atoms, 4×4×4 k-mesh, bands at 2 k-points): 73 s on 16 vCPUs (Intel Xeon).", "r²SCAN single point with independent-particle optics (14 atoms, 4×4×4 k-mesh, 166 bands, k·p interpolation between the k-points): 70 s on 4 vCPUs (Intel Xeon).", "r²SCAN single point with independent-particle optics (14 atoms, 4×4×4 k-mesh, 1 k-point for the optics, 84 empty bands): 22 s on 4 vCPUs (Intel Xeon).", "Together these used 26 vCPU-minutes."]}}